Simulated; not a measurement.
{"formula": "BeSnAs2", "space_group": "I-42d", "property": "surface energy and band edges", "of": {"face": "(1 1 0)", "termination": "As, with BeSn at 0.21 Å beneath it as cut"}, "method": {"name": "r²SCAN on a slab, with HSE06 for the band edges that are marked so", "program": "dft", "known_error": "In our tests on ten faces, ionisation energies were on average 0.4 eV off in HSE06 and 0.8 in r²SCAN, and up to 1.1 and 1.7 too low (MgO), and seven faces' affinities 0.3 and 0.4 eV off on average, and up to 0.9 and 1.2; the surface energy is untested."}, "notes": ["The band edges are the crystal's own, and leave out the face's states in the gap.", "The cut breaks 4.5 Be–As (2.28 Å) and 4.5 Sn–As (2.62 Å) bonds per nm², for the two new faces together.", "The slab is bare and stoichiometric. A learned potential (PET-OMat) chose its cut and starting positions, from which r²SCAN relaxed it, with its middle held. A reconstruction may have been missed.", "The remaining notes are on the crystal's structure and ground state.", "With spin–orbit coupling a gap in r²SCAN is usually too narrow, so it needn't be nearer the real one than the gap without."], "structure": {"cell": {"a": 5.613, "c": 11.295}, "sites": [["Be", "4a", 0, 0, 0], ["Sn", "4b", 0, 0, 0.5], ["As", "8d", 0.1974, 0.25, 0.125]], "relaxed_in": "r²SCAN", "starting_structure": "a calculated one from the Materials Project", "slab": {"atoms": 40, "thickness_A": 19.8, "surface_cell": {"a": 6.9, "b": 6.9, "gamma": 109.8}}}, "values": {"surface_energy_J_per_m2": 0.83, "ionisation_energy_eV": 5.1, "electron_affinity_eV": 4.11, "ionisation_energy_hse06_eV": 5.26, "electron_affinity_hse06_eV": 3.92, "gap_at_face_eV": 0.57, "empty_surface_states_below_conduction_bottom_eV": 0.42, "tensile_surface_stress_averaged_over_directions_N_per_m": 0.5, "outer_atoms_move_out_from_slab_middle_A": {"As": 0.08}}, "ground_state": {"method": "r²SCAN", "program": "dft", "energy_above_hull_meV_per_atom": 0, "magnetic_order": "none"}, "notes_on_the_results": {"notes": ["The values leave out spin–orbit coupling, which takes the crystal's gap from 0.99 to 0.88 eV, and can move both band edges.", "The remaining notes are on the crystal's structure and ground state.", "At its size, the gap in r²SCAN is typically 20 to 40% too narrow, by our tests, and can be under half the real one."]}, "run_times": {"this_property": ["The learned potential PET-OMat, first guess at the structure, which DFT may not use (8 atoms): 7 s on 4 vCPUs (Intel Xeon).", "The learned potential PET-OMat, screening and relaxations of candidate slabs, 4 runs (at most 128 atoms): from 51 s (1 face) to 4.2 min (13 faces) on 16 vCPUs, summing to 7.2 min.", "r²SCAN relaxation in a fixed cell, 12 runs (cell with vacuum): from 18 s (24 atoms, 9 k-points, 5 steps) to 3.9 min (64 atoms, 24 k-points, 5 steps) on 16 vCPUs (AMD EPYC), summing to 15 min.", "r²SCAN single point, 25 runs: from 7 s (16 atoms, 90 k-points) to 4.0 min (48 atoms, 48 k-points, cell with vacuum) on 16 vCPUs, summing to 27 min.", "r²SCAN single point, 9 runs: from 8 s (8 atoms, 60 k-points) to 2.1 min (8 atoms, 1,040 k-points) on 4 vCPUs (AMD EPYC), summing to 5.8 min.", "r²SCAN single point with band energies, 3 runs (cell with vacuum): from 63 s (40 atoms, 25 k-points, bands at 20 k-points) to 2.5 min (64 atoms, 15 k-points, bands at 18 k-points) on 16 vCPUs (AMD EPYC), summing to 5.9 min.", "r²SCAN single point with band energies (8 atoms, 75 k-points, bands at 1 k-point): 5 s on 4 vCPUs (AMD EPYC).", "HSE06 single point with band energies, 2 runs (8 atoms, 75 k-points, bands at 1 k-point): 15 to 20 s each on 16 vCPUs (AMD EPYC).", "HSE06 single point, 4 runs (cell with vacuum): from 6.3 min (24 atoms, 9 k-points) to 38 min (48 atoms, 6 k-points) on 16 vCPUs (AMD EPYC), summing to 84 min.", "HSE06 single point, unfinished (48 atoms, 6 k-points, cell with vacuum): 5.0 h on 16 vCPUs (AMD EPYC).", "Together these used 118 vCPU-hours.", "These runs were for 7 cuts of its faces together."]}}